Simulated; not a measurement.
{"formula": "SbN2H6F5", "space_group": "Pnma", "property": "Mössbauer parameters", "of": {"nucleus": "121Sb"}, "method": {"name": "r²SCAN+rVV10", "program": "dft", "known_error": "In our tests its isomer shifts missed 16 measured ones by 0.5 mm/s on average, and its quadrupole couplings missed 83 measured ones of various elements, three of them Sb's, by 10% in the median."}, "notes": ["The parameters are for atoms at rest. Velocities are for the γ ray of 37.13 keV. The coupling is eQVzz, for the ground level's tabulated quadrupole moment Q of −543 mb (Stone, IAEA, INDC(NDS)-0833, 2021).", "The isomer shift is against InSb, from the density at the nucleus by a straight line that is fitted to the measured shifts of 16 sites. In our tests that line put InSb itself at +0.47 mm/s, and not at zero. How well it ranks similar crystals hasn't been tested.", "Spin–orbit coupling is left out, which can move the gradients at and beside Sb. In our tests it moved some heavy elements' by next to nothing, and Bi's in Bi₂Se₃ by over half.", "The remaining notes are on the crystal's structure and ground state.", "In a crystal of molecules, the gap in r²SCAN+rVV10 was typically 35 to 45% narrower than by G₀W₀ in our tests."], "structure": {"cell": {"a": 5.515, "b": 12.684, "c": 7.02}, "sites": [["Sb", "4c", 0.0803, 0.25, 0.0154], ["N", "8d", 0.1003, 0.0356, 0.5109], ["H", "8d", 0.0816, 0.0951, 0.4119], ["H", "8d", 0.0991, 0.0652, 0.6516], ["H", "8d", 0.2589, -0.0065, 0.4802], ["F", "4c", 0.3956, 0.25, 0.8907], ["F", "8d", 0.066, 0.0891, 0.8682], ["F", "8d", 0.2448, 0.1486, 0.2001]], "relaxed_in": "r²SCAN+rVV10", "starting_structure": "a measured one from the Crystallography Open Database"}, "values": {"sites": {"Sb": {"isomer_shift_mm_per_s": -6.62, "quadrupole_coupling_mm_per_s": 14.88, "Vzz_1e21_V_per_m2": -33.9, "asymmetry": 0.1, "Vzz_axis": "at 32° to its shortest bond (to F)"}}}, "ground_state": {"method": "r²SCAN+rVV10", "program": "dft", "energy_above_hull_meV_per_atom": 81, "magnetic_order": "none"}, "notes_on_the_results": {"notes": ["By Löwdin's projections, Sb's valence shell holds 1.80 s and 1.52 p electrons, of which the p orbital along the axis of Vzz holds 0.67 electrons, and the two across it 0.43 each on average. These counts move charge from anions to cations, so they compare only between sites with like neighbours, and to about 0.03 electron. In our tests such counts followed large changes of a gradient, but not always those of about 10%. In a few test crystals an s electron was worth about −19 mm/s of shift, and a p electron +1."]}, "run_times": {"this_property": ["r²SCAN+rVV10 single point with electric field gradients (56 atoms, 80 k-points): 25 s on 16 vCPUs (Intel Xeon).", "r²SCAN+rVV10 single point (56 atoms, 80 k-points): 29 s on 16 vCPUs (Intel Xeon).", "Together these used 14 vCPU-minutes."]}}